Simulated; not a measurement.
{"formula": "InSb", "space_group": "F-43m", "property": "a dopant's or impurity's charge states, levels and formation energy", "of": {"defect": "Ni on In's site"}, "series": ["Guests on In's site in InSb (F-43m)", "Ni on In's site in different crystals"], "results": {"r²SCAN+rVV10": {"method": {"name": "r²SCAN+rVV10 supercell at one k-point, searched from several starting structures in PBEsol, corrected for its size, and set against HSE06's band edges, with the energies of the states that are stable or nearly so from a larger supercell of 128 atoms at four k-points", "program": "VASP 6.6.1 for the supercells and the alignment of the band edges, and our DFT code for the host's permittivities, gap in HSE06 and competing phases, with our own scripts for the search, the relaxations and the size correction", "known_error": "As it's run here, against 45 measured levels of 3d metals on a site (19 in Si or Ge), this method was 0.21 eV off on average, or 17% of the gap (101% at worst), and mostly too high, where guessing mid-gap is 24% off. Any that it didn't find in the gap (8) count as at its edge. That missed our pass mark, since it often mistook the change from one guest to another. As it's run here, 30 levels of 3d metals were 0.19 eV from measured ones on average, or 22% of their mean depth, and mostly too high. Any that it didn't find in the gap (1) count as at its edge. For impurities of all sorts it missed our pass mark in Ge, since it lacked over a fifth of the levels and it often mistook the change from one guest to another: 29 levels were 24% of the gap off on average, and mostly too high. The tests of the method as it's run here weren't blind: the calculation, and our rules for which values count, were refined after results on those cases had been seen, though nothing was fitted to them. With earlier builds and no larger supercell, a blind test passed our mark on 28 levels of Ti to Cu, nearly all in tetrahedral semiconductors, whose depths were 0.18 eV from measured ones on average (21% of the mean depth), though both in gaps of over 3.5 eV were 0.8 eV too high. Formation energies were checked only for 8 interstitial 3d metals in Si, and were 0.43 eV (16%) from measured ones on average, and mostly too low.", "formation_energies": "They are VASP's, all raised by 0.03 eV, which is our DFT code's difference from it on single points at a charge of −1, each with its own elements. That is because VASP's PAW files here are lighter."}, "values": {"host_band_gap_in_HSE06_eV": 0.36, "stable_charges": [0, -1], "transition_levels": [{"charges": "0/-1", "above_valence_band_eV": 0.09, "below_conduction_band_eV": 0.27}], "formation_energy_with_fermi_level_at_valence_band_top_eV": {"0": 1.96, "-1": 2.06, "-2": 2.74}, "formation_energy_with_fermi_level_in_mid_gap_eV": 1.87, "growth_for_these_energies": {"favours_the_defect": "most", "chemical_potentials_from_elements_at_0_K_eV": {"Ni": -0.33, "In": -0.19}, "in_equilibrium_with": ["solid NiSb from the Materials Project"]}, "unpaired_electrons": {"0": 1, "-1": 2}}, "bader_charges": {"method": "Bader's partition of r²SCAN+rVV10's density in our DFT code, on VASP's structures and spins, in units of e. They are usually much smaller than formal charges.", "by_the_cell's_charge": {"0": {"guest": -0.02, "atom_that_it_replaces": 0.53, "nearest_neighbours": [{"element": "Sb", "count": 4, "mean_charge": -0.35, "in_the_perfect_crystal": -0.53}]}, "−1": {"guest": 0.03, "atom_that_it_replaces": 0.53, "nearest_neighbours": [{"element": "Sb", "count": 4, "mean_charge": -0.4, "in_the_perfect_crystal": -0.53}]}}}, "second_code": {"method": "Our DFT code repeated the stable states in r²SCAN+rVV10 as single points on VASP's structures and spins, with its own PAW files and its own energies of the elements. It then searched each for a lower electronic state, with the spin free and the atoms held. The structures, the band edges, any change in a larger supercell and any hydrogen-like estimate are taken from the first calculation, so those aren't checked.", "levels_above_valence_band": {"(0/−1)": {"VASP_eV": 0.09, "dft_eV": 0.08, "difference_as_percent_of_the_gap": -4.2}}, "formation_energy_from_the_elements_in_mid_gap": {"VASP_eV": 1.71, "dft_eV": 1.74, "difference_as_percent": 1.8}, "search_by_charge": {"0": "It found no state more than 0.05 eV lower.", "−1": "It found no state more than 0.05 eV lower."}}}, "HSE06": {"method": {"name": "HSE06 supercell at one k-point, with the atoms relaxed from where r²SCAN+rVV10 left them after a search in PBEsol, and corrected for its size, with r²SCAN+rVV10's changes of energy in a larger supercell of 128 atoms at four k-points", "program": "Our DFT code, after the semilocal runs in VASP 6.6.1, with our own scripts for the search, the relaxations and the size correction", "known_error": "As it's run here, against 45 measured levels of 3d metals on a site (19 in Si or Ge), this method was 0.18 eV off on average, or 16% of the gap (101% at worst), where guessing mid-gap is 24% off. Any that it didn't find in the gap (7) count as at its edge. That missed our pass mark, since it often mistook the change from one guest to another. As it's run here, 30 levels of 3d metals were 0.18 eV from measured ones on average, or 21% of their mean depth. Any that it didn't find in the gap (5) count as at its edge. For impurities of all sorts it missed our pass mark in Ge, since it lacked over a fifth of the levels and it often mistook the change from one guest to another: 30 levels were 24% of the gap off on average, and mostly too high. The tests of the method as it's run here weren't blind: the calculation, and our rules for which values count, were refined after results on those cases had been seen, though nothing was fitted to them."}, "values": {"host_band_gap_eV": 0.36, "stable_charges": [0, -1], "further_charges_may_be_stable": true, "transition_levels": [{"charges": "0/-1", "above_valence_band_eV": null, "below_conduction_band_eV": null}]}}, "DD-RSH-CAM": {"method": {"name": "DD-RSH-CAM supercell at one k-point, with the atoms relaxed from where r²SCAN+rVV10 left them after a search in PBEsol, and corrected for its size, with r²SCAN+rVV10's changes of energy in a larger supercell of 128 atoms at four k-points", "program": "Our DFT code, after the semilocal runs in VASP 6.6.1, with our own scripts for the search, the relaxations and the size correction", "known_error": "As it's run here, against 42 measured levels of 3d metals on a site (19 in Si or Ge), this method was 0.23 eV off on average, or 19% of the gap (89% at worst), where guessing mid-gap is 24% off. Any that it didn't find in the gap (7) count as at its edge. That missed our pass mark, since it often mistook the change from one guest to another. It gave no value for 3 more. As it's run here, 27 levels of 3d metals were 0.44 eV from measured ones on average, or 51% of their mean depth. We count that as a miss. Any that it didn't find in the gap (7) count as at its edge. It gave no value for 3 more, which may be the harder ones. For impurities of all sorts it missed our pass mark in Ge, since it lacked over a fifth of the levels and it often mistook the change from one guest to another: 30 levels were 23% of the gap off on average, and mostly too high. The tests of the method as it's run here weren't blind: the calculation, and our rules for which values count, were refined after results on those cases had been seen, though nothing was fitted to them."}, "values": {"host_band_gap_eV": 0.44, "stable_charges": [0, -1], "further_charges_may_be_stable": true, "transition_levels": [{"charges": "0/-1", "above_valence_band_eV": null, "below_conduction_band_eV": null}]}}}, "agreement": "The functionals r²SCAN+rVV10, HSE06 and DD-RSH-CAM agree that this defect can turn negative (an acceptor level), and that it is stable at a charge of 0 and −1. A level counts here however deep it is, and needn't dope the crystal. Further charges may be stable in HSE06 and DD-RSH-CAM. No level has a value in two of them. Levels that aren't settled in HSE06 and DD-RSH-CAM are left out of this comparison, and may differ more. These results aren't independent: the hybrids start from r²SCAN+rVV10's structures and spins, or from each other's, and try no other charge, and r²SCAN+rVV10 takes HSE06's band edges.", "formation_energy_from_the_elements_in_mid_gap": {"about": "The guest comes from its element at 0 K, and any atom that it replaces returns to its own, so no compound limits their chemical potentials. The Fermi level is in the middle of HSE06's gap, and each method has its own lowest charge there. The elements have r²SCAN's structures and magnetic orders in each method, but for weak moments and moves worth under 0.05 eV, and any change that r²SCAN found in a larger supercell is added in each. Unless it's noted otherwise, the r²SCAN and rev-vdW-DF2 values are VASP's, shifted by our DFT code's difference from it on single points in r²SCAN. The HSE06 value comes from the same code and supercells as its levels, with no dispersion forces. The rev-vdW-DF2 value comes from single points in VASP on r²SCAN's structures and spins, at each charge within 0.5 eV of the lowest in r²SCAN. HSE06's and rev-vdW-DF2's formation energies haven't been checked against measurements.", "r²SCAN+rVV10": {"program": "VASP, shifted towards our DFT code", "charge": -1, "energy_eV": 1.74}, "HSE06": {"no_value": "It isn't settled in this method."}, "rev-vdW-DF2": {"program": "VASP, shifted towards our DFT code", "charge": -1, "energy_eV": 1.25}, "agreement": {"on_the_sign": "they agree", "spread_eV": 0.49, "spread_as_percent_of_the_mean_size": 33}}, "explaining_quantities": {"about": "These are for the first supercell, and the charges that came out stable, except those whose energy is only an estimate. Each functional relaxes from the last one's structure, and stops once it's predicted to gain under 8 meV more (16 in r²SCAN, after its first step), so distances may be a few hundredths of an Å off its own minimum, or still the last one's. One k-point can split bonds that should be equal, by as much as 6% for a soft centre in a narrow gap, and so a splitting of that size doesn't show a real distortion. A guest's move off its site may be false too. Orbitals are Kohn–Sham ones at the supercell's one k-point, which misses the band edges, and count from that functional's own valence-band top with no correction for the cell's charge, so they aren't transition levels. The nearest atoms needn't all be bonded.", "host_band_edges_on_r²SCAN+rVV10's_structure_with_the_mean_potentials_aligned": {"r²SCAN+rVV10": {"valence_band_top_eV": 0.0, "conduction_band_bottom_eV": 0.11}, "HSE06": {"valence_band_top_eV": -0.2, "conduction_band_bottom_eV": 0.16}}, "host_static_permittivity_in_HSE06_principal_values": [16.0, 16.0, 16.0], "r²SCAN+rVV10": {"moments_and_shares": "within VASP's atomic spheres", "nearest_atoms_of_the_replaced_atom_Å": {"Sb": [2.82, 2.82, 2.82, 2.82]}, "by_charge": {"0": {"nearest_atoms_Å": {"Sb": [2.47, 2.48, 2.51, 2.51]}, "guest_off_its_site_Å": 0.03, "largest_move_of_a_host_atom_Å": 0.35, "the_cell's_moment_μB": 1, "moment_on_the_guest_μB": 0.72, "highest_filled_orbital": {"eV": -0.28, "percent_on_the_guest": 18}, "lowest_empty_orbital": {"eV": 0.15, "percent_on_the_guest": 14}}, "-1": {"nearest_atoms_Å": {"Sb": [2.49, 2.5, 2.53, 2.52]}, "guest_off_its_site_Å": 0.02, "largest_move_of_a_host_atom_Å": 0.33, "the_cell's_moment_μB": 2, "moment_on_the_guest_μB": 0.94, "highest_filled_orbital": {"eV": 0.06, "percent_on_the_guest": 10}, "lowest_empty_orbital": {"eV": 0.29, "percent_on_the_guest": 62}}}}, "HSE06": {"moments_and_shares": "Hirshfeld's and Voronoi's, in our DFT code", "nearest_atoms_of_the_replaced_atom_Å": {"Sb": [2.82, 2.82, 2.82, 2.82]}, "by_charge": {"-1": {"is_settled": false, "nearest_atoms_Å": {"Sb": [2.6, 2.61, 2.62, 2.62]}, "guest_off_its_site_Å": 0.07, "largest_move_of_a_host_atom_Å": 0.24, "the_cell's_moment_μB": 2, "moment_on_the_guest_μB": 1.41, "highest_filled_orbital": {"eV": -0.07, "percent_on_the_guest": 2}, "lowest_empty_orbital": {"eV": 1.0, "percent_on_the_guest": 52}}}}, "DD-RSH-CAM": {"moments_and_shares": "Hirshfeld's and Voronoi's, in our DFT code", "nearest_atoms_of_the_replaced_atom_Å": {"Sb": [2.82, 2.82, 2.82, 2.82]}, "by_charge": {"-1": {"is_settled": false, "nearest_atoms_Å": {"Sb": [2.67, 2.68, 2.69, 2.69]}, "guest_off_its_site_Å": 0.05, "largest_move_of_a_host_atom_Å": 0.16, "the_cell's_moment_μB": 2, "moment_on_the_guest_μB": 1.88, "highest_filled_orbital": {"eV": -0.08, "percent_on_the_guest": 1}, "lowest_empty_orbital": {"eV": 1.6, "percent_on_the_guest": 1}}}}}, "structure": {"host": {"relaxed_in": "r²SCAN+rVV10", "relaxed_by": "our DFT code", "cell": {"a": 6.521}, "sites": [["In", "4a", 0, 0, 0], ["Sb", "4c", 0.25, 0.25, 0.25]], "starting_structure": "a measured one from the Crystallography Open Database"}, "defect_in_r²SCAN+rVV10": {"supercell_vectors_Å": [[9.781, 0.0, -9.781], [0.0, 9.781, -9.781], [9.781, 9.781, 0.0]], "the_16_nearest_atoms_from_the_guest_by_charge_Å": {"0": [["Sb", 1.45, 1.37, 1.46], ["Sb", -1.46, 1.36, -1.46], ["Sb", 1.43, -1.47, -1.45], ["Sb", -1.45, -1.47, 1.43], ["In", 3.21, 3.18, 0.05], ["In", -3.21, 3.17, -0.04], ["In", -0.05, 3.18, -3.21], ["In", 0.05, 3.18, 3.21], ["In", 3.2, -3.21, -0.04], ["In", 3.2, -0.01, -3.21], ["In", -0.04, -3.21, 3.21], ["In", -3.21, -3.21, 0.04], ["In", -3.21, -0.01, 3.21], ["In", 0.04, -3.21, -3.22], ["In", 3.22, 0.04, 3.23], ["In", -3.23, 0.04, -3.23]], "-1": [["Sb", 1.46, 1.39, 1.46], ["Sb", -1.47, 1.38, -1.47], ["Sb", -1.47, -1.46, 1.45], ["Sb", 1.45, -1.46, -1.47], ["In", 3.2, 3.17, 0.04], ["In", -0.04, 3.17, -3.2], ["In", -3.21, 3.17, -0.04], ["In", 0.04, 3.17, 3.2], ["In", 3.2, -3.21, -0.05], ["In", -0.06, -3.21, 3.21], ["In", 3.21, -0.04, -3.21], ["In", -3.22, -3.21, 0.05], ["In", -3.22, -0.04, 3.21], ["In", 0.06, -3.21, -3.22], ["In", 3.22, 0.04, 3.22], ["In", -3.24, 0.04, -3.23]]}}}, "notes": {"on all the methods": ["Charges from +1 to −3 were calculated, in a supercell of 54 atoms whose images lie 13.8 Å apart. There, at one mean-value k-point, away from Γ, VASP relaxed 38 defect structures with PBEsol, and then, with r²SCAN+rVV10, the best at each charge that the defect held. A relaxation stops, often at its first step in the second functional, once it is predicted to gain under 4 meV more in the first or 8 meV in the second (16 after its first step), and that gain is counted. One that runs out of steps may have up to 50 meV left. The size correction (after Kumagai and Oba) uses a static permittivity of 16.0, from our DFT code's perturbation theory with HSE06. That permittivity may not be converged. Of the structures in PBEsol, 16 began from random distortions, at charges of +1, 0, −1 and −2. Where PBEsol left other forms near the best there, the lowest few were relaxed in r²SCAN+rVV10 too. That stage found no clearly lower state that is counted.", "Only the nearest neighbours are listed, so longer bonds may be left out.", "Every value leaves out spin–orbit coupling.", "The host was relaxed with its symmetry kept. On a coarser k-mesh that both codes took, VASP's gap with the supercell's PAW files differs from our DFT code's in HSE06 by +0.021 eV (+5.8%), and in DD-RSH-CAM by +0.098 eV (+22.5%). The conduction-band bottom is set by our DFT code's gap, so depths below it from VASP's cells would change by as much against VASP's own.", "DD-RSH-CAM's share of exact exchange comes from the electronic permittivity in HSE06, since r²SCAN nearly closes the gap, and wasn't made self-consistent. Fitted to the screening in the random-phase approximation on r²SCAN's bands, its inverse range is 1.12 Å⁻¹.", "Spin–orbit coupling closes the host's gap in r²SCAN, or nearly does, and may invert its bands, so that gap's change may understate how far the edges move.", "The search can still miss a lower structure. In 91 settled defects of a random sample, twelve further random starting structures at each charge that they held lowered the least energy at some Fermi level by over 0.1 eV in 11, in r²SCAN's first supercell. The median of those falls was 0.4 eV (17% of the gap), and the largest 1.9 eV. Counting unstable charges too, 27 of 424 states fell by over 0.1 eV. This record's values include no such further random structures.", "To scale any error here, 0.1 eV is 28% of this crystal's gap in HSE06. The tests and other runs of ours that the methods' notes cite mostly used earlier builds of the programs."], "on r²SCAN+rVV10": ["Aligned by the mean electrostatic potential, HSE06's valence-band top lies 0.20 eV below r²SCAN+rVV10's, and its conduction-band bottom 0.05 eV above r²SCAN+rVV10's, whose gap is 0.11 eV with the supercell's settings. Spin–orbit coupling is left out, and may narrow that gap by up to a few tenths of an eV. Unless it is said below, a deep level stays put while those edges move, so its depth changes by that edge's shift.", "With r²SCAN+rVV10, VASP also relaxed the states that are stable or nearly so in a larger supercell, of 128 atoms whose images lie 18.4 Å apart, and corrected them likewise. That changed their energies by +0.15 eV at 0 and +0.09 eV at −1. In that cell they and the perfect crystal were last relaxed with four k-points in place of one, which by itself changed their energies by up to 0.08 eV, except that a state with a trapped or a widely spread carrier kept one, and takes that change from a state without it. The results include those changes, while the structures are the first cell's. Any other charge takes the change of the nearest one that was repeated. Counting from the valence-band top, the first cell alone gave (0/−1) at 0.15 eV.", "At a charge of 0 the hole has a wide orbital made of the band's own states, so that hole's energy is counted from the valence-band top, and moves with it from r²SCAN to HSE06.", "At a charge of −1, with two unpaired electrons and 64% of the atoms' spin on one Ni, it has 4 Sb at 2.49 to 2.53 Å, where In had 4 Sb at 2.82 Å. At a charge of 0, with one unpaired electron and 70% of the atoms' spin on one Ni, it has 4 Sb at 2.47 to 2.51 Å, where In had 4 Sb at 2.82 Å.", "Where Ni has a partly filled d or f shell, its levels are less sure, since r²SCAN misplaces such a shell.", "With the Fermi level at the valence-band top, the formation energy is 2.27 eV at a charge of +1 and 3.93 eV at −3. By these runs those charges are never stable, and in a larger cell the defect may not keep them.", "The chemical potentials rest on energies at 0 K in r²SCAN+rVV10, by our DFT code, of the elements, the host and any competing phases, each relaxed within its symmetry and searched for lower magnetic states in small cells. Those phases were picked from lists of known and predicted crystals by earlier calculations and learned potentials' estimates, so one may have been missed. Unmeasured cells that seem to be only the host with a little of the guest weren't counted.", "The formation energy depends only on the difference between the two chemical potentials, and other pairs may give the same."], "on HSE06": ["Our DFT code then relaxed the perfect cell and five of the defect's structures in HSE06, on the same lattice but without dispersion forces. The perfect cell's atoms hardly moved. The valence-band top is the perfect cell's highest level, moved by HSE06's step from its k-point to the true top, and the gap of 0.4 eV is HSE06's by our DFT code. Spin–orbit coupling is left out, and may narrow that gap by up to a few tenths of an eV.", "At each structure's end our DFT code searched for a lower electronic state, with the net spin free. The atoms were held in that search, so it can miss a state that is lower only once they have moved. At a charge of +1 it found a state 0.16 eV lower, with a net moment of 2.0 μB, which isn't counted, since a carrier is in a band or a wide orbital there, which gains too much by exchange with itself in so small a cell.", "With r²SCAN+rVV10, VASP also relaxed the states that are stable or nearly so in a larger supercell, of 128 atoms whose images lie 18.4 Å apart, and corrected them likewise. That changed their energies by +0.15 eV at 0 and +0.09 eV at −1. In that cell they and the perfect crystal were last relaxed with four k-points in place of one, which by itself changed their energies by up to 0.08 eV, except that a state with a trapped or a widely spread carrier kept one, and takes that change from a state without it. HSE06 wasn't run in that cell, and its energies at those charges are given the same changes. Any other charge takes the change of the nearest one that was repeated.", "As the Fermi level rises through the gap, the defect's charge goes from 0 to −1. (0/−1) isn't settled: at a charge of 0, a further hole may well be held like the one before it, but this method can't show by how much. It isn't known whether the defect can turn positive.", "Counting from the valence-band top, the study from r²SCAN+rVV10's energies, in the same gap, has (0/−1) at 0.09 eV.", "At a charge of −1, with two unpaired electrons and 71% of the atoms' spin on one Ni, it has 4 Sb at 2.61 Å, where In had 4 Sb at 2.82 Å.", "In HSE06 some of the charge is in a band at a charge of 0, so that state is left out.", "The defect's own relaxation in HSE06 gained 0.03 eV at +1, 0.15 eV at −1, 0.14 eV at −2 and 0.01 eV at −3.", "Where Ni has a partly filled d or f shell, its levels are less sure, since its starting structures and spins come from semilocal functionals, and a hybrid too can misplace such a shell.", "These further numbers aren't settled. A state at a charge of 0 isn't counted, since some of the charge is in a band. If it is counted, then by HSE06's own states, at +1, 0, −1, −2 and −3, (0/−1) lies 0.04 eV above the valence-band top. The energy of so spread a hole depends on the cell. At its one k-point, the perfect crystal's highest filled level lies 0.17 eV below the valence-band top, and the hole gains up to 0.07 eV by exchange with itself."], "on DD-RSH-CAM": ["Our DFT code then relaxed the perfect cell and five of the defect's structures in DD-RSH-CAM, on the same lattice but without dispersion forces. The perfect cell's atoms hardly moved. The valence-band top is the perfect cell's highest level, moved by DD-RSH-CAM's step from its k-point to the true top, and the gap of 0.4 eV is DD-RSH-CAM's by our DFT code. Spin–orbit coupling is left out, and may narrow that gap by up to a few tenths of an eV. DD-RSH-CAM's share of exact exchange falls from 100% at short range to 7% at long range, which is the inverse of the crystal's electronic permittivity, and is half way between at 0.4 Å.", "At each structure's end our DFT code searched for a lower electronic state, with the net spin free. The atoms were held in that search, so it can miss a state that is lower only once they have moved. At a charge of −3 it found a state 0.91 eV lower, with a net moment of 0.0 μB, which isn't counted, since a carrier is in a band or a wide orbital there, which gains too much by exchange with itself in so small a cell.", "With r²SCAN+rVV10, VASP also relaxed the states that are stable or nearly so in a larger supercell, of 128 atoms whose images lie 18.4 Å apart, and corrected them likewise. That changed their energies by +0.15 eV at 0 and +0.09 eV at −1. In that cell they and the perfect crystal were last relaxed with four k-points in place of one, which by itself changed their energies by up to 0.08 eV, except that a state with a trapped or a widely spread carrier kept one, and takes that change from a state without it. DD-RSH-CAM wasn't run in that cell, and its energies at those charges are given the same changes. Any other charge takes the change of the nearest one that was repeated.", "As the Fermi level rises through the gap, the defect's charge goes from 0 to −1. (0/−1) isn't settled: at a charge of 0, a further hole may well be held like the one before it, but this method can't show by how much. It isn't known whether the defect can turn positive.", "Counting from the valence-band top, the study from r²SCAN+rVV10's energies, in HSE06's gap of 0.4 eV, has (0/−1) at 0.09 eV. That puts (0/−1) 0.27 eV below HSE06's conduction-band bottom.", "At a charge of −1, with two unpaired electrons and 94% of the atoms' spin on one Ni, it has 4 Sb at 2.68 Å, where In had 4 Sb at 2.82 Å.", "In DD-RSH-CAM some of the charge is in a band at a charge of +1 and 0, so those are left out.", "The defect's own relaxation in DD-RSH-CAM gained 0.53 eV at −1, 0.27 eV at −2 and 0.01 eV at −3.", "Where Ni has a partly filled d or f shell, its levels are less sure, since its starting structures and spins come from semilocal functionals, and a hybrid too can misplace such a shell.", "These further numbers aren't settled. A state at a charge of 0 isn't counted, since some of the charge is in a band. If it is counted, then by DD-RSH-CAM's own states, at +1, 0, −1, −2 and −3, (0/−1) lies 0.06 eV above the valence-band top. The energy of so spread a hole depends on the cell. At its one k-point, the perfect crystal's highest filled level lies 0.15 eV below the valence-band top, and the hole gains up to 0.11 eV by exchange with itself."]}, "run_times": ["HSE06 single point, with a search for lower states, in our DFT code (54 atoms): 302 s on 8 vCPUs (AMD EPYC).", "HSE06 relaxation, with a search for lower states, in our DFT code, 6 runs (54 atoms): 134 to 3,381 s each on 8 vCPUs (AMD EPYC, Intel Xeon).", "HSE06 band edges of the host in our DFT code (2 atoms): 6 s on 16 vCPUs (AMD EPYC).", "DD-RSH-CAM single point, with a search for lower states, in our DFT code (54 atoms): 335 s on 8 vCPUs (AMD EPYC).", "DD-RSH-CAM relaxation, with a search for lower states, in our DFT code, 6 runs (54 atoms): 185 to 18,443 s each on 8 vCPUs (AMD EPYC, Intel Xeon).", "DD-RSH-CAM band edges of the host in our DFT code (2 atoms): 7 s on 16 vCPUs (AMD EPYC).", "HSE06 single point of a reference in our DFT code, 2 runs (1 atoms): 24 to 94 s each on 8 vCPUs (AMD EPYC).", "r²SCAN+rVV10 single point, with a search for lower states, in our DFT code, 3 runs (54 atoms): 110 to 452 s each on 8 vCPUs (AMD EPYC, Intel Xeon).", "r²SCAN+rVV10 single point of a reference in our DFT code, 2 runs (1 atoms): 4 to 5 s each on 8 vCPUs (AMD EPYC)."]}